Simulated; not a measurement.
{"formula": "Tl5ScS4", "space_group": "C2/m", "property": "spin–orbit splittings at the band edges", "method": {"name": "r²SCAN with spin–orbit coupling", "program": "dft", "known_error": "In our tests on 11 semiconductors with no atom heavier than tellurium, r²SCAN's split-off energies were typically 5% under the measured ones (in Carrier and Wei, arXiv:cond-mat/0403409), while its gaps are usually too narrow, and its spin splittings have had only one test against measurement (Sakano et al., arXiv:1205.3005)."}, "notes": ["The bands, and so the gap, were made self-consistent with spin–orbit coupling, with no atom moved.", "The crystal has an inversion, which with time reversal keeps every level twofold, so no band's spins are split.", "Coordinates of k are in the reciprocal axes of the conventional cell.", "The remaining notes are on the crystal's structure and ground state.", "Without spin–orbit coupling, a narrow gap in r²SCAN+rVV10 of a compound of Sb, Te, Hg or Tl can be too wide as well as too narrow."], "values": {"r²SCAN_gap_without_the_coupling_eV": 0.58, "r²SCAN_gap_with_the_coupling_eV": 0.49, "valence_top_at": "zone-boundary point k = (1, 0, −0.5)", "conduction_bottom_at": "near k = (0, 0.44, 0)", "valence_spin_splitting_meV": 0, "valence_spin_splitting_coefficient_α_eV_Å": 0, "conduction_spin_splitting_meV": 0, "conduction_spin_splitting_coefficient_α_eV_Å": 0}, "structure": {"cell": {"a": 17.681, "b": 3.895, "c": 8.263, "beta": 108.1}, "sites": [["Tl", "2a", 0, 0, 0], ["Tl", "4i", 0.3125, 0, 0.1882], ["Tl", "4i", 0.3435, 0, 0.7064], ["Sc", "2c", 0, 0, 0.5], ["S", "4i", 0.1532, 0, 0.5378], ["S", "4i", 0.4791, 0, 0.2783]], "relaxed_in": "r²SCAN+rVV10", "starting_structure": "a calculated one from the Alexandria database"}, "ground_state": {"method": "r²SCAN+rVV10", "program": "dft", "energy_above_hull_meV_per_atom": 30, "magnetic_order": "none"}, "notes_on_the_results": {"notes": ["Without the coupling, neither edge is a threefold level that lies clear of the other bands, so no split-off energy is given."]}, "run_times": {"this_property": ["r²SCAN single point, 2 runs (10 atoms): 8 s (36 k-points) and 16 s (160 k-points) on 4 vCPUs (Intel Xeon).", "r²SCAN single point with band energies (10 atoms, 96 k-points, bands at 156 k-points): 16 s on 16 vCPUs (Intel Xeon).", "r²SCAN single point with band energies, 2 runs (10 atoms, 96 k-points): 26 s (bands at 47 k-points) and 26 s (bands at 45 k-points) on 4 vCPUs (Intel Xeon).", "r²SCAN+SOC single point with band energies (10 atoms, 64 k-points, with a search for the band edges over many further k-points): 13 s on 16 vCPUs (Intel Xeon).", "Together these used 13 vCPU-minutes."]}}